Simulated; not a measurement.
{"formula": "La2BiNiO6", "space_group": "P2_1/c", "property": "lattice thermal conductivity", "of": {"temperature_K": 600}, "method": {"name": "the phonons' Boltzmann equation with three-phonon, four-phonon and isotope scattering but none by electrons or spins, and wave-like tunnelling between branches, on forces from r²SCAN+U", "program": "The DFT code, phono3py 4.13 and FourPhonon 1.3, with our own scripts for the force constants", "known_error": "Our test against measurement left out runs that failed such a check."}, "notes": ["The crystal is taken as perfectly ordered, and any mixing of its elements on one kind of site, as in a solid solution, would usually lower the conductivity, and greatly if their masses differ widely.", "The forces are those of the ferromagnetic state that was calculated, at 0 K. Heat that the spins carry is left out, and so is their scattering of phonons. That scattering would lower the lattice's part, above all where the spins are disordered. In r²SCAN+U the crystal has no gap, or one of under 0.1 eV. Heat that electrons carry, which is most of a good metal's, is left out, and so is their scattering of phonons. In our test, InAs, InSb and black phosphorus, whose calculated gaps are under 0.1 eV, came within 13% of their measured conductivities. Cu, TiC and θ-TaN came within 15% of the lattice's part in published calculations that have that scattering, but W was 4 times as high. Al was about 2 to 3.5 times as high as published even without it. TiN, HfN, TaC and NbC, which were checked for their high values, were 4 to 9 times as high as published lattice parts.", "The supercells' electrons are smeared by 0.2 eV, which weakens any anomaly that comes from the Fermi surface.", "Wavevectors q are in the reciprocal axes of the conventional cell.", "The vibrations are calculated without spin–orbit coupling, which can shift them with such heavy atoms.", "The remaining notes are on the crystal's structure and ground state.", "r²SCAN+U can choose the wrong magnetic order, or give one to a crystal that really has none."], "caution": "Some of these results are doubtful; see the notes after them.", "values": {"conductivity_W_per_m_K": null}, "structure": {"cell": {"a": 5.712, "b": 5.952, "c": 9.93, "beta": 124.21}, "sites": [["La", "4e", 0.2681, 0.0572, 0.7509], ["Bi", "2a", 0, 0, 0], ["Ni", "2d", 0.5, 0, 0.5], ["O", "4e", 0.1491, 0.0422, 0.2607], ["O", "4e", 0.2635, 0.6916, 0.0576], ["O", "4e", 0.3724, 0.2067, 0.0591]], "relaxed_in": "r²SCAN+U (U = 2.4 eV on Ni)", "starting_structure": "a calculated one from the Alexandria database"}, "ground_state": {"method": "r²SCAN+U", "program": "dft", "energy_above_hull_meV_per_atom": 100, "magnetic_order": "ferromagnetic"}, "notes_on_the_results": {"notes": ["The conductivity isn't settled, since the fitted force constants miss the cubic forces by 28.6%, where the limit is 25%. That is a failure of the fit, which in a magnet or a metal can come of the electrons changing their state as the atoms move.", "Its phonons' widths are on average 11.2% of their frequencies, where we trust this perturbation theory only up to 8%. The solution itself came to 1.45 W/(m K), as a mean over directions. That and the figures below may be far off, and count as no values. In our tests, crystals that were too anharmonic mostly came out at 0.4 to 0.9 times their measured conductivities, but CuI at 4 times. The force constants were fitted to the forces in 70 randomly displaced supercells, without the long-range forces of Born charges, which need a gap.", "By direction, the solution came to 1.48 W/(m K) along a, 1.39 along b and 1.41 along c, and its principal values are 1.39, 1.41 and 1.55. The lowest lies along b.", "The heat capacity is 2.86 MJ/(m³ K). In displacements as large as classical thermal motion's, the cubic forces are 27% of the harmonic ones. The strongest bonds set that figure, which says little of a loosely held atom. Over all the modes, most of which carry little heat, the phonons' widths are on average 11.2% of their frequencies. Four-phonon collisions make 10% of the scattering of those that carry the heat.", "Half of the heat is carried by phonons below 49 cm⁻¹, and nine tenths below 227, in a spectrum that reaches 528. Half is carried by free paths of over 7.3 nm, in modes that hold 0.57% of the heat capacity. Half is carried by phonons that are faster than 2.2 km/s, and half by those that live longer than 2.7 ps. These medians follow whichever modes still carry the heat, so more scattering can raise them.", "By frequency, in steps of 50 cm⁻¹ from zero, the shares of the heat are 51, 26, 8, 4, 2, 2, 2 and 3%, with 3% above 400. By branch, counted from the lowest at each wavevector, the first 6 carry 19, 21, 25, 3, 3 and 2%, and the other 54 together 27%.", "These are the 8 modes with the largest shares of the heat on this mesh of 315 wavevectors, each with its number of equivalent wavevectors, its frequency, speed and lifetime, and their joint share: branch 3 at q = (1/9, 0, −1/5), ×2, 39 cm⁻¹, 5.0 km/s, 8.1 ps, 4.3%; branch 3 at q = (1/9, 0, 0), ×2, 40 cm⁻¹, 5.0 km/s, 7.9 ps, 4.2%; branch 3 at q = (0, 1/7, 0), ×2, 40 cm⁻¹, 4.7 km/s, 6.9 ps, 3.8%; branch 3 at q = (0, 1/7, 1/5), ×4, 58 cm⁻¹, 4.7 km/s, 3.2 ps, 2.8%; branch 3 at q = (0, 0, 1/5), ×2, 40 cm⁻¹, 4.6 km/s, 5.6 ps, 2.7%; branch 3 at q = (1/9, 1/7, −1/5), ×4, 55 cm⁻¹, 4.6 km/s, 2.7 ps, 2.3%; branch 1 at q = (1/9, 1/7, −1/5), ×4, 25 cm⁻¹, 2.2 km/s, 11 ps, 2.1%; branch 2 at q = (1/9, 0, −1/5), ×2, 19 cm⁻¹, 2.5 km/s, 17 ps, 2.1%. The modes nearest Γ also stand for the longer waves that the mesh misses, so their shares, and those of the lowest frequencies, depend on the mesh.", "It would be 6% higher without four-phonon scattering, the same with one isotope of each element, and the same by relaxation times, which treat every collision as resisting the flow. Tunnelling between modes gives 48% of it, or 0.70 W/(m K), which is left out of the shares of the heat above. Our own correction for the longest sound waves, which phono3py's mesh samples poorly, gives 9% of the conductivity. In grains of 100 nm, whose walls scatter every phonon, it is 1.35 W/(m K), or 93% as much. That includes 0.70 W/(m K) of tunnelling, which was calculated again with the walls' scattering added to the modes' widths. Of the heat in those grains, tunnelling aside, half is carried below 55 cm⁻¹ and nine tenths below 260, and the lowest three branches carry 61%. With tunnelling, the conductivity within such a grain is 1.37 W/(m K) along a, 1.31 along b and 1.31 along c. Tunnelling isn't calculated again for the mean values without four-phonon scattering and with one isotope of each element, but is held at 0.70 W/(m K).", "By the fitted force constants, the lowest optical mode at Γ is 66 cm⁻¹, with 46% of its kinetic energy on La and 43% on Bi; and the lowest mode of the waves that double the cell, at q = (0, 0, 1/2), is 44 cm⁻¹, moving the atoms mostly along a, with 43% of its kinetic energy on La, 38% on Bi and 14% on O. A mode can be low because its atoms are heavy, so these shares needn't show which atom is held most loosely.", "At 600 K its phonons are strongly damped. Heat then also shifts their frequencies, which is left out, and can change the value by a third or more.", "A separate calculation of its harmonic spectrum, by frozen waves, found no imaginary mode at its own wavevectors.", "The remaining notes are on the crystal's structure and ground state.", "The crystal comes out as a metal with its U, which suits insulators: a U favours moments, and an order of charges or orbitals that would open a gap can be missed."]}, "run_times": {"this_property": ["Drawing of randomly displaced supercells: 2 s on 4 vCPUs (AMD EPYC).", "r²SCAN+U single point, 74 runs (spin-polarised): from 73 s (60 atoms, 30 k-points) to 9.4 min (100 atoms, 36 k-points) on 16 vCPUs, summing to 5.1 h.", "phono3py and FourPhonon, phonon Boltzmann transport with three-phonon scattering and randomly sampled four-phonon processes, after a fit of force constants to given forces (20 atoms, 315 three-phonon q-points): 5.5 min on 16 vCPUs (Intel Xeon).", "Together these used 83 vCPU-hours."]}}